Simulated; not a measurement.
{"formula": "CaZnSi", "space_group": "P6_3/mmc", "property": "band gap", "method": {"name": "HSE06, without phonons or spin–orbit coupling", "program": "dft", "known_error": "In our tests HSE06 closed several narrow gaps, of up to 0.3 eV, and an optical one of 0.75 eV. A zero can also be false where the real crystal has a lower symmetry."}, "caution": "The crystal's structure or ground state is in some doubt; see the notes after the results.", "structure": {"cell": {"a": 4.195, "c": 8.285}, "sites": [["Ca", "2a", 0, 0, 0], ["Zn", "2c", "1/3", "2/3", 0.25], ["Si", "2d", "1/3", "2/3", 0.75]], "relaxed_in": "r²SCAN", "starting_structure": "a calculated one from the Materials Project"}, "values": {"band_gap_eV": 0.0}, "ground_state": {"method": "r²SCAN", "program": "dft", "energy_above_hull_meV_per_atom": 0, "band_gap_eV": 0.0, "magnetic_order": "none"}, "notes_on_the_results": {"notes": ["The valence and conduction bands overlap, by at least 0.27 eV.", "The remaining notes are on the crystal's structure and ground state.", "Learned potentials relaxed some other structures of this formula and put them higher, and DFT didn't calculate them, so one may still be lower."]}, "run_times": {"this_property": ["HSE06 single point with band energies (6 atoms, 196 k-points, bands at 2 k-points): 26 s on 16 vCPUs (Intel Xeon)."]}}